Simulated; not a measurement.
{"formula": "Ni2In9", "space_group": "P2/m", "property": "optical response and colour of a metal", "method": {"name": "r²SCAN", "program": "dft", "known_error": "In our tests on 21 metals, its reflectance near 633 nm missed the measured one by 4 percentage points in the median, but by 19 to 28 in copper, TiN and AuAl₂, and in an earlier test by 38 in VN."}, "notes": ["The spectrum is that of independent particles, without local fields or spin–orbit coupling. The free electrons' damping isn't calculated, but taken as 0.1 eV. The transitions between bands are smeared by 0.1 eV, and their lifetimes, which would smooth peaks and dips, are left out.", "A reflectance is a flat surface's at normal incidence, and the colour is that of its mirror reflection in daylight. They and ε are means over polarisations. The film is free-standing and has that mean ε, and the sunlight is AM1.5G. The sphere is far smaller than the wavelength, and a value for a range is a mean over photon energy.", "The lowest plasmon is taken as the first energy at which ε₁ rises through zero with an ε₂ under 2, or under 5 if that zero is sharp. The strongest peak of energy loss can lie far higher. Over 8 eV ε₁ often grazes zero, so the plasmon can be many eV wide, and another zero could have counted. Its energy hasn't been tested against measurement."], "caution": "The crystal's structure or ground state is in some doubt; see the notes after the results.", "values": {"unscreened_plasma_energy_of_free_electrons_eV": 5.5, "least_unscreened_plasma_energy_over_polarisations_eV": 5.05, "polarisation_of_plasmon_and_onset": "in the direction in which the crystal conducts best", "lowest_plasmon_eV": 11.44, "interband_onset_eV": null, "reflectance_percent": {"450 nm": 75, "550 nm": 74, "633 nm": 75, "650 nm": 75}, "permittivity_at_633_nm": {"ε1": -21, "ε2": 25}, "interband_ε2": {"0.5 eV": 156, "0.75 eV": 93, "1 eV": 58, "1.25 eV": 45, "1.5 eV": 36, "2 eV": 24, "3 eV": 11, "5 eV": 3.2}, "plasmonic_quality_−ε1/ε2_at_633_nm": 0.82, "colour_CIELAB": {"L*": 89, "a*": 0, "b*": 0, "C*": 0}, "sunlight_absorbed_by_an_opaque_piece_percent": 22, "daylight_through_a_10_nm_film_percent": 15, "width_of_hyperbolic_range_eV": 0.0, "absorption_of_a_small_sphere_in_water_um2_per_um3": {"400 to 700 nm": 9.5, "700 to 1350 nm": 2.4}, "mean_interband_ε2_from_800_to_2500_nm": 71}, "structure": {"cell": {"a": 9.384, "b": 3.128, "c": 9.112, "beta": 110.1}, "sites": [["Ni", "2m", 0.4839, 0, 0.3455], ["In", "1a", 0, 0, 0], ["In", "2m", 0.0144, 0, 0.3402], ["In", "2m", 0.3275, 0, 0.8097], ["In", "2n", 0.3268, 0.5, 0.1107], ["In", "2n", 0.3137, 0.5, 0.4589]], "relaxed_in": "r²SCAN", "starting_structure": "a calculated one from the Alexandria database"}, "ground_state": {"method": "r²SCAN", "program": "dft", "energy_above_hull_meV_per_atom": 78, "magnetic_order": "none"}, "notes_on_the_results": {"notes": ["The free electrons' plasma energy is 5.50 eV (6.2 along b, 5.2 nearly perpendicular to the ab plane and 5.1 at 9° from a). The plasmon is given for light polarised in the direction in which the crystal conducts best. With the transitions between bands, the lowest plasmon lies at 11.44 eV, where that polarisation's ε₁ rises through zero and ε₂, with the free electrons' part, is 0.31.", "For light polarised in the direction in which the crystal conducts best, the ε₂ of the transitions between bands is already over 1 at 0.3 eV, the lowest energy that is looked at, so no onset is given. A clear window, in which it stays under 1 just above the plasmon, is looked for only where the plasmon lies under 5 eV.", "At 633 nm, depending on the polarisation, the reflectance runs from 73 to 77%, a contrast of 4 points.", "The absorption of a small sphere of it in water has no strong, clear peak between 0.5 and 5 eV, but rises to 111 μm² per μm³ by 5 eV. The sphere's plasmon needs ε₁ near −3.5 and a small ε₂.", "The remaining notes are on the crystal's structure and ground state.", "The crystal's relaxation moved far from the starting structure."]}, "run_times": {"this_property": ["r²SCAN single point with independent-particle optics (11 atoms, 224 k-points, 112-point k-mesh for the optics, 159 bands, k·p interpolation between the k-points): 2.0 min on 16 vCPUs (Intel Xeon)."]}}